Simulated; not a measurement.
{"formula": "Zr2PdGe2", "space_group": "C2/m", "property": "electric field gradients and quadrupole couplings", "method": {"name": "r²SCAN", "program": "our DFT code", "known_error": "In our tests on 74 crystals, 83 quadrupole couplings of various elements lay typically 10% from the measured ones, and within 25% four times in five, though small ones can be far off."}, "notes": ["The gradients are for atoms at rest. Vzz is the tensor's principal value of largest size. A coupling is the size of eQVzz/h, for the isotope's tabulated quadrupole moment Q (Stone, IAEA, INDC(NDS)-0833, 2021). A site's number counts its element's sites in the structure's order.", "The gradient at Pd is what is left of large parts that cancel. In our repeats of gradients over 0.3 × 10²¹ V/m² that passed our other checks, our DFT code's and VASP's sizes differed by over a quarter at 3 of 36 sites of Pd and 12 of 55 of Pt."], "caution": "Some of these results are doubtful; see the notes after them.", "values": {"sites": {"Zr1": {"Vzz_1e21_V_per_m2": -2.01, "asymmetry": 0.14, "isotope": "91Zr", "quadrupole_coupling_size_MHz": 8.55, "highest_NQR_line_MHz": 2.56}, "Zr2": {"Vzz_1e21_V_per_m2": -3.53, "asymmetry": 0.2, "isotope": "91Zr", "quadrupole_coupling_size_MHz": 15.0, "highest_NQR_line_MHz": 4.47}, "Pd": {"Vzz_1e21_V_per_m2": -2.75, "asymmetry": 0.75, "isotope": "105Pd", "quadrupole_coupling_size_MHz": 43.8, "highest_NQR_line_MHz": 12.1}, "Ge1": {"Vzz_1e21_V_per_m2": 7.46, "asymmetry": 0.28, "Vzz_axis": "towards a neighbouring Ge", "isotope": "73Ge", "quadrupole_coupling_size_MHz": 35.3, "highest_NQR_line_MHz": 5.85}, "Ge2": {"Vzz_1e21_V_per_m2": 7.38, "asymmetry": 0.55, "Vzz_axis": "towards a neighbouring Ge", "isotope": "73Ge", "quadrupole_coupling_size_MHz": 35.0, "highest_NQR_line_MHz": 5.69}}}, "structure": {"cell": {"a": 10.39, "b": 4.029, "c": 9.698, "beta": 117.69}, "sites": [["Zr", "4i", 0.0077, 0, 0.1813], ["Zr", "4i", 0.1896, 0, 0.6015], ["Pd", "4i", 0.2856, 0, 0.1437], ["Ge", "4i", 0.3655, 0, 0.9292], ["Ge", "4i", 0.4696, 0, 0.6131]], "relaxed_in": "r²SCAN", "starting_structure": "a calculated one from the Alexandria database"}, "ground_state": {"method": "r²SCAN", "program": "our DFT code", "energy_above_hull_meV_per_atom": 59, "magnetic_order": "none"}, "notes_on_the_results": {"notes": ["By Löwdin's projections, Ge1's p orbital along the axis of Vzz holds 0.93 electrons, and the two across it 1.11 each on average; Ge2's p orbital along the axis of Vzz holds 0.93 electrons, and the two across it 1.11 each on average. These counts move charge from anions to cations, so they compare only between sites with like neighbours, and to about 0.03 electron. In our tests an imbalance of under 0.2 electron followed the gradient poorly.", "At Zr1, Zr2 and Pd, a coarser mesh of k-points may change the gradient by up to a quarter, or by 0.04 × 10²¹ V/m² where it is small."]}, "run_times": {"this_property": ["Our DFT code, r²SCAN single point with electric field gradients, 2 runs (10 atoms): 18 s (1,080 k-points) and 35 s (2,240 k-points) on 16 vCPUs (AMD EPYC).", "Our DFT code, r²SCAN single point (10 atoms, 480 k-points): 18 s on 16 vCPUs (AMD EPYC).", "Together these used 19 vCPU-minutes."]}}